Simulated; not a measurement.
{"formula": "Sr2Ir3PdSn4", "space_group": "P-4m2", "property": "electric field gradients and quadrupole couplings", "method": {"name": "r²SCAN", "program": "our DFT code", "known_error": "These runs use's own PAW data, which differ from the ground state's."}, "notes": ["The gradients are for atoms at rest. Vzz is the tensor's principal value of largest size. A coupling is the size of eQVzz/h, for the isotope's tabulated quadrupole moment Q (Stone, IAEA, INDC(NDS)-0833, 2021). A site's number counts its element's sites in the structure's order.", "Spin–orbit coupling is left out, which can move the gradients at and beside Ir and Sn. In our tests it moved some heavy elements' by next to nothing, and Bi's in Bi₂Se₃ by over half."], "caution": "Some of these results are doubtful; see the notes after them.", "structure": {"cell": {"a": 4.619, "c": 10.587}, "sites": [["Sr", "2g", 0, 0.5, 0.2458], ["Ir", "1a", 0, 0, 0], ["Ir", "2g", 0, 0.5, 0.628], ["Pd", "1b", 0.5, 0.5, 0], ["Sn", "1c", 0.5, 0.5, 0.5], ["Sn", "1d", 0, 0, 0.5], ["Sn", "2g", 0, 0.5, 0.875]], "relaxed_in": "r²SCAN", "starting_structure": "a calculated one from the Alexandria database"}, "values": {"sites": {"Sr": {"Vzz_1e21_V_per_m2": 2.03, "asymmetry": 0.75, "isotope": "87Sr", "quadrupole_coupling_size_MHz": 15.0, "highest_NQR_line_MHz": 2.38}, "Ir1": {"Vzz_1e21_V_per_m2": 3.51, "asymmetry": 0.0, "Vzz_axis": "along c", "isotope": "191Ir", "quadrupole_coupling_size_MHz": 69.2, "highest_NQR_line_MHz": 34.6}, "Ir2": {"Vzz_1e21_V_per_m2": -5.06, "asymmetry": 0.1, "Vzz_axis": "along c (towards a neighbouring Sn)", "isotope": "191Ir", "quadrupole_coupling_size_MHz": 99.9, "highest_NQR_line_MHz": 50.0}, "Pd": {"Vzz_1e21_V_per_m2": 8.37, "asymmetry": 0.0, "isotope": "105Pd", "quadrupole_coupling_size_MHz": 134, "highest_NQR_line_MHz": 40.1}, "Sn1": {"Vzz_1e21_V_per_m2": -5.14, "asymmetry": 0.0}, "Sn2": {"Vzz_1e21_V_per_m2": -7.08, "asymmetry": 0.0}, "Sn3": {"Vzz_1e21_V_per_m2": 10.2, "asymmetry": 0.66}}}, "ground_state": {"method": "r²SCAN", "program": "our DFT code", "energy_above_hull_meV_per_atom": 12, "magnetic_order": "none"}, "notes_on_the_results": {"notes": ["By Löwdin's projections in our DFT code, Ir1's d orbitals hold 8.24 electrons, and dxy + dx²−y² − (dxz + dyz)/2 − dz² is −0.22, with z along the axis of Vzz; Ir2's d orbitals hold 8.27 electrons, and dxy + dx²−y² − (dxz + dyz)/2 − dz² is 0.00, with z along the axis of Vzz. These counts move charge from anions to cations, so they compare only between sites with like neighbours, and to about 0.03 electron. A positive imbalance makes Vzz more positive, but uneven p orbitals, which aren't counted, often outweigh it.", "The gradient at Pd is what is left of large parts that cancel. In our repeats of gradients over 0.3 × 10²¹ V/m² that passed our other checks, our DFT code's and VASP's sizes differed by over a quarter at 3 of 36 sites of Pd.", "The gradient at Ir1 and Ir2 is less sure than the known error says.", "At Sr, Pd, Sn1, Sn2 and Sn3, a coarser mesh of k-points may change the gradient by up to a quarter, or by 0.04 × 10²¹ V/m² where it is small."]}, "run_times": {"this_property": ["Our DFT code, r²SCAN single point with electric field gradients (10 atoms, 1,690 k-points): 81 s on 4 vCPUs (Intel Xeon).", "Our DFT code, r²SCAN single point with electric field gradients on a coarser k-mesh as a check (10 atoms, 784 k-points): 81 s on 4 vCPUs (Intel Xeon).", "Our DFT code, r²SCAN single point (10 atoms, 384 k-points): 45 s on 4 vCPUs (AMD EPYC).", "Together these used 14 vCPU-minutes."]}}